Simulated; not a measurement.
{"formula": "ZrGeTe4", "space_group": "Cmc2_1", "property": "point defect", "of": {"defect": "N on Te's site", "site": ["Te", "4a", 0, 0.2217, 0.4233]}, "method": {"name": "HSE06 supercell at one k-point, with the atoms held where r²SCAN+rVV10 left them after a search in PBEsol, and corrected for its size", "program": "VASP 6.6.1, with our DFT code for the band gap and the permittivities, and pydefect 0.10.1 for the correction"}, "notes": ["Charges from +1 to −3 were calculated, in a supercell of 48 atoms whose images lie 10.1 Å apart. There, at one mean-value k-point, away from Γ, VASP relaxed 20 defect structures with PBEsol, and then, with r²SCAN+rVV10, the best at each charge that the defect held. A relaxation stops, often at its first step in the second functional, once it is predicted to gain under 4 meV more in the first or 8 meV in the second, and that gain is counted. One that runs out of steps may have up to 50 meV left. The size correction (after Kumagai and Oba) uses a static permittivity of 11 to 21 by axis. Of three sites it is on the one that is lowest at a charge of −1, by 0.11 and 0.45 eV in PBEsol. Its other charges were started only there, and on another site its levels may differ. Of the four sites that Te has, only three were calculated.", "Only the nearest neighbours are listed, so longer bonds may be left out.", "A shallow level's depth isn't the hybrid's own, since the model takes its mass and permittivity from the study in r²SCAN."], "caution": "The crystal's structure or ground state is in some doubt; see the notes after the results.", "structure": {"cell": {"a": 4.007, "b": 16.194, "c": 11.078}, "sites": [["Zr", "4a", 0, 0.1529, 0], ["Ge", "4a", 0, 0.2716, 0.1911], ["Te", "4a", 0, 0.1208, 0.7264], ["Te", "4a", 0, 0.2217, 0.4233], ["Te", "4a", 0, 0.3994, 0.6859], ["Te", "4a", 0, 0.4815, 0.4698]], "relaxed_in": "r²SCAN+rVV10", "starting_structure": "a measured one from the Crystallography Open Database"}, "values": {"host_band_gap_eV": 0.75, "stable_charges": [0, -1], "transition_levels": [{"charges": "0/-1", "above_valence_band_eV": 0.02, "below_conduction_band_eV": 0.72, "kind": "shallow acceptor"}]}, "ground_state": {"method": "r²SCAN+rVV10", "program": "our DFT code", "energy_above_hull_meV_per_atom": 0, "magnetic_order": "none"}, "notes_on_the_results": {"notes": ["VASP then ran HSE06 on two of the defect's structures and on the perfect cell, with the atoms held. Those are the states that were stable in r²SCAN or might become so, and the hybrid hasn't tested any other charge. The valence-band top is the perfect cell's highest level, moved by r²SCAN's step from its k-point to the true top, and the gap of 0.7 eV is HSE06's by our DFT code. These values leave out spin–orbit coupling, which narrows the ground state's gap by 0.09 eV.", "As the Fermi level rises through the gap, the defect's charge goes from 0 to −1. (0/−1) is shallow: no deeper state of its hole was found, and a hydrogen-like model with a calculated band mass of 0.42 free-electron masses binds it by roughly 0.022 eV. No positive state was found to be stable in the gap.", "Counting from the valence-band top, the study from r²SCAN+rVV10's energies, in the same gap, has (0/−1) shallow, about 0.022 eV from the valence-band top by a hydrogen-like model.", "At a charge of −1, it has 1 Ge at 1.94 Å and 2 Zr at 2.09 Å, where Te had 1 Ge at 2.70 Å and 2 Zr at 2.98 Å, and lies 1.0 Å off the site.", "The remaining notes are on the crystal's structure and ground state.", "In r²SCAN+rVV10, a gap as narrow as this crystal's is often half the real one, or less."], "on_the_method": {"known_error": "Only two deep acceptors' levels were checked, which were 0.06 and 0.13 eV deeper than measured."}}, "run_times": {"this_property": ["Our DFT code, r²SCAN single point, 2 runs (12 atoms): 9 s (24 k-points) and 18 s (120 k-points) on 4 vCPUs (AMD EPYC).", "Our DFT code, r²SCAN single point with band energies (12 atoms, 81 k-points, bands at 100 k-points): 24 s on 16 vCPUs (AMD EPYC).", "Our DFT code, r²SCAN single point with band energies (12 atoms, 81 k-points, bands at 18 k-points): 30 s on 4 vCPUs (AMD EPYC).", "Our DFT code, HSE06 single point with band energies (12 atoms, 81 k-points, bands at 4 k-points): 2.9 min on 32 vCPUs (AMD EPYC).", "Our DFT code, r²SCAN single point with band energies (12 atoms, 81 k-points, bands at 4 k-points): 23 s on 4 vCPUs (AMD EPYC).", "Our DFT code, r²SCAN DFPT Γ-point phonons, permittivity and Born charges with their ground state (12 atoms, 120 k-points, further k-points of its own for the field's response): 3.2 min on 16 vCPUs (AMD EPYC).", "pydefect, finite-size charge corrections, 21 runs: 2 to 3 s each on 4 vCPUs, summing to 43 s.", "Its runs, timed or not, include those on the perfect crystal, and the semilocal search for the defect's structures."]}}